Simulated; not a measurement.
{"formula": "C", "space_group": "Fd-3m", "property": "a dopant's or impurity's charge states, levels and formation energy", "of": {"defect": "As on C's site"}, "series": ["Guests on C's site in C (Fd-3m)", "As on C's site in different crystals"], "results": {"r²SCAN": {"method": {"name": "r²SCAN supercell at one k-point, searched from several starting structures in PBEsol, corrected for its size, and set against HSE06's band edges, with the energies of the states that are stable or nearly so from a larger supercell of 280 atoms", "program": "VASP 6.6.1 for the supercells and the alignment of the band edges, and our DFT code for the host's permittivities, gap in HSE06 and competing phases, with our own scripts for the search, the relaxations and the size correction", "known_error": "As it's run here, 16 levels of single donors were 0.12 eV from measured ones on average, or 39% of their mean depth. It gave no value for 4 more, which may be the harder ones. The tests of the method as it's run here weren't blind: the calculation, and our rules for which values count, were refined after results on those cases had been seen, though nothing was fitted to them. With earlier builds and no larger supercell, a blind test missed our pass mark on 20 donors, whose depths were 0.15 eV from measured ones on average (75% of the mean depth). Formation energies were checked only for 8 interstitial 3d metals in Si, and were 0.43 eV (16%) from measured ones on average, and mostly too low.", "formation_energies": "They are VASP's, all lowered by 0.13 eV, which is our DFT code's difference from it on single points at a charge of +1, each with its own elements. That is because VASP's PAW files here are lighter."}, "values": {"host_band_gap_in_HSE06_eV": 5.3, "stable_charges": [1, 0], "further_charges_may_be_stable": true, "transition_levels": [{"charges": "+1/0", "above_valence_band_eV": 5.03, "below_conduction_band_eV": 0.27, "kind": "probably a shallow donor"}], "formation_energy_with_fermi_level_at_valence_band_top_eV": {"+1": 5.9, "0": 10.93}, "formation_energy_with_fermi_level_in_mid_gap_eV": 8.55, "growth_for_these_energies": {"favours_the_defect": "most", "chemical_potentials_from_elements_at_0_K_eV": {"As": 0.0, "C": 0.12}, "in_equilibrium_with": ["elemental As"]}, "unpaired_electrons": {"+1": 0, "0": 1}}, "bader_charges": {"method": "Bader's partition of r²SCAN's density in our DFT code, on VASP's structures and spins, in units of e. They are usually much smaller than formal charges.", "by_the_cell's_charge": {"+1": {"guest": 1.73, "atom_that_it_replaces": 0.0, "nearest_neighbours": [{"element": "C", "count": 4, "mean_charge": -0.42, "in_the_perfect_crystal": 0.0}]}, "0": {"guest": 1.67, "atom_that_it_replaces": 0.0, "nearest_neighbours": [{"element": "C", "count": 4, "mean_charge": -0.42, "in_the_perfect_crystal": 0.0}]}}}, "second_code": {"method": "Our DFT code repeated the stable states in r²SCAN as single points on VASP's structures and spins, with its own PAW files and its own energies of the elements. It then searched each for a lower electronic state, with the spin free and the atoms held. The structures, the band edges, any change in a larger supercell and any hydrogen-like estimate are taken from the first calculation, so those aren't checked.", "levels_above_valence_band": {"(+1/0)": {"VASP_eV": 5.03, "dft_eV": 5.03, "difference_as_percent_of_the_gap": 0.0}}, "formation_energy_from_the_elements_in_mid_gap": {"VASP_eV": 8.56, "dft_eV": 8.44, "difference_as_percent": -1.5}, "search_by_charge": {"+1": "It found no state more than 0.05 eV lower.", "0": "It found no state more than 0.05 eV lower."}}}, "HSE06": {"method": {"name": "HSE06 supercell at one k-point, with the atoms relaxed from where r²SCAN left them after a search in PBEsol, and corrected for its size, with r²SCAN's changes of energy in a larger supercell of 280 atoms", "program": "Our DFT code, after the semilocal runs in VASP 6.6.1, with our own scripts for the search, the relaxations and the size correction", "known_error": "As it's run here, 19 levels of single donors were 0.10 eV from measured ones on average, or 32% of their mean depth. It gave no value for 1 more, which may be the harder ones. The tests of the method as it's run here weren't blind: the calculation, and our rules for which values count, were refined after results on those cases had been seen, though nothing was fitted to them. With an earlier build of VASP, no larger supercell and the atoms held, a blind test missed our pass mark on 20 donors, whose depths were 0.13 eV from measured ones on average (59% of the mean depth)."}, "values": {"host_band_gap_eV": 5.3, "stable_charges": [1, 0], "further_charges_may_be_stable": true, "transition_levels": [{"charges": "+1/0", "above_valence_band_eV": 4.85, "below_conduction_band_eV": 0.45, "doubt": "One of its states may have a widely spread carrier, so it is less sure"}]}}, "DD-RSH-CAM": {"method": {"name": "DD-RSH-CAM supercell at one k-point, with the atoms relaxed from where r²SCAN left them after a search in PBEsol, and corrected for its size, with r²SCAN's changes of energy in a larger supercell of 280 atoms", "program": "Our DFT code, after the semilocal runs in VASP 6.6.1, with our own scripts for the search, the relaxations and the size correction", "known_error": "As it's run here, 20 levels of single donors were 0.15 eV from measured ones on average, or 50% of their mean depth, and mostly too deep. The tests of the method as it's run here weren't blind: the calculation, and our rules for which values count, were refined after results on those cases had been seen, though nothing was fitted to them. With an earlier build of VASP, no larger supercell and the atoms held, a blind test missed our pass mark on 17 donors, whose depths were 0.19 eV from measured ones on average (79% of the mean depth)."}, "values": {"stable_charges": null, "transition_levels": null}}}, "agreement": "The functionals r²SCAN and HSE06 agree that this defect can turn positive (a donor level), and that it is stable at a charge of +1 and 0. A level counts here however deep it is, and needn't dope the crystal. Further charges may be stable in each. The defect has no settled list of charges in DD-RSH-CAM. The one level that can be compared is (+1/0): r²SCAN and HSE06 put it 95% and 92% of the way up their gaps, and differ by 3% of the gap. Levels that aren't settled in DD-RSH-CAM are left out of this comparison, and may differ more. These results aren't independent: the hybrids start from r²SCAN's structures and spins, or from each other's, and try no other charge, and r²SCAN takes HSE06's band edges.", "formation_energy_from_the_elements_in_mid_gap": {"about": "The guest comes from its element at 0 K, and any atom that it replaces returns to its own, so no compound limits their chemical potentials. The Fermi level is in the middle of HSE06's gap, and each method has its own lowest charge there. The elements have r²SCAN's structures and magnetic orders in each method, but for weak moments and moves worth under 0.05 eV, and any change that r²SCAN found in a larger supercell is added in each. Unless it's noted otherwise, the r²SCAN and rev-vdW-DF2 values are VASP's, shifted by our DFT code's difference from it on single points in r²SCAN. The HSE06 value comes from the same code and supercells as its levels, with no dispersion forces. The rev-vdW-DF2 value comes from single points in VASP on r²SCAN's structures and spins, at each charge within 0.5 eV of the lowest in r²SCAN. HSE06's and rev-vdW-DF2's formation energies haven't been checked against measurements.", "r²SCAN": {"program": "VASP, shifted towards our DFT code", "charge": 1, "energy_eV": 8.44}, "HSE06": {"program": "our DFT code", "charge": 1, "energy_eV": 8.27, "by_charge_with_fermi_level_at_valence_band_top_eV": {"+1": 5.62, "0": 10.47}}, "rev-vdW-DF2": {"program": "VASP, shifted towards our DFT code", "charge": 1, "energy_eV": 8.71}, "agreement": {"on_the_sign": "they agree", "spread_eV": 0.44, "spread_as_percent_of_the_mean_size": 5}}, "explaining_quantities": {"about": "These are for the first supercell, and the charges that came out stable, except those whose energy is only an estimate. Each functional relaxes from the last one's structure, and stops once it's predicted to gain under 8 meV more (16 in r²SCAN, after its first step), so distances may be a few hundredths of an Å off its own minimum, or still the last one's. One k-point can split bonds that should be equal, by as much as 6% for a soft centre in a narrow gap, and so a splitting of that size doesn't show a real distortion. A guest's move off its site may be false too. Orbitals are Kohn–Sham ones at the supercell's one k-point, which misses the band edges, and count from that functional's own valence-band top with no correction for the cell's charge, so they aren't transition levels. The nearest atoms needn't all be bonded.", "host_band_edges_on_r²SCAN's_structure_with_the_mean_potentials_aligned": {"r²SCAN": {"valence_band_top_eV": 0.0, "conduction_band_bottom_eV": 4.33}, "HSE06": {"valence_band_top_eV": -0.6, "conduction_band_bottom_eV": 4.7}}, "host_static_permittivity_in_r²SCAN_principal_values": [5.8, 5.8, 5.8], "r²SCAN": {"moments_and_shares": "within VASP's atomic spheres", "nearest_atoms_of_the_replaced_atom_Å": {"C": [1.54, 1.54, 1.54, 1.54]}, "by_charge": {"+1": {"nearest_atoms_Å": {"C": [1.76, 1.76, 1.76, 1.76]}, "guest_off_its_site_Å": 0.0, "largest_move_of_a_host_atom_Å": 0.22, "the_cell's_moment_μB": 0, "highest_filled_orbital": {"eV": -0.33, "percent_on_the_guest": 1}, "lowest_empty_orbital": {"eV": 4.64, "percent_on_the_guest": 12}}, "0": {"nearest_atoms_Å": {"C": [1.76, 1.76, 1.77, 1.77]}, "guest_off_its_site_Å": 0.0, "largest_move_of_a_host_atom_Å": 0.23, "the_cell's_moment_μB": 1, "moment_on_the_guest_μB": 0.06, "highest_filled_orbital": {"eV": 4.62, "percent_on_the_guest": 12}, "lowest_empty_orbital": {"eV": 4.72, "percent_on_the_guest": 10}}}}, "HSE06": {"moments_and_shares": "Hirshfeld's and Voronoi's, in our DFT code", "nearest_atoms_of_the_replaced_atom_Å": {"C": [1.54, 1.54, 1.54, 1.54]}, "by_charge": {"+1": {"no_atom_moved_in_this_functional": true, "nearest_atoms_Å": {"C": [1.76, 1.76, 1.76, 1.76]}, "guest_off_its_site_Å": 0.0, "largest_move_of_a_host_atom_Å": 0.22, "the_cell's_moment_μB": 0, "highest_filled_orbital": {"eV": -0.37, "percent_on_the_guest": 1}, "lowest_empty_orbital": {"eV": 5.6, "percent_on_the_guest": 7}}, "0": {"no_atom_moved_in_this_functional": true, "nearest_atoms_Å": {"C": [1.76, 1.76, 1.77, 1.77]}, "guest_off_its_site_Å": 0.0, "largest_move_of_a_host_atom_Å": 0.23, "the_cell's_moment_μB": 1, "moment_on_the_guest_μB": 0.1, "highest_filled_orbital": {"eV": 5.26, "percent_on_the_guest": 9}, "lowest_empty_orbital": {"eV": 5.71, "percent_on_the_guest": 6}}}}, "DD-RSH-CAM": {"moments_and_shares": "Hirshfeld's and Voronoi's, in our DFT code", "nearest_atoms_of_the_replaced_atom_Å": {"C": [1.54, 1.54, 1.54, 1.54]}, "by_charge": {"+1": {"is_settled": false, "no_atom_moved_in_this_functional": true, "nearest_atoms_Å": {"C": [1.76, 1.76, 1.76, 1.76]}, "guest_off_its_site_Å": 0.0, "largest_move_of_a_host_atom_Å": 0.22, "the_cell's_moment_μB": 0, "highest_filled_orbital": {"eV": -0.38, "percent_on_the_guest": 1}, "lowest_empty_orbital": {"eV": 5.88, "percent_on_the_guest": 7}}, "0": {"is_settled": false, "no_atom_moved_in_this_functional": true, "nearest_atoms_Å": {"C": [1.76, 1.76, 1.77, 1.77]}, "guest_off_its_site_Å": 0.0, "largest_move_of_a_host_atom_Å": 0.23, "the_cell's_moment_μB": 1, "moment_on_the_guest_μB": 0.1, "highest_filled_orbital": {"eV": 5.17, "percent_on_the_guest": 8}, "lowest_empty_orbital": {"eV": 5.99, "percent_on_the_guest": 6}}}}}, "structure": {"host": {"relaxed_in": "r²SCAN", "relaxed_by": "our DFT code", "origin_choice": 2, "cell": {"a": 3.56}, "sites": [["C", "8a", 0.125, 0.125, 0.125]], "starting_structure": "a measured one from the Crystallography Open Database"}, "defect_in_r²SCAN": {"supercell_vectors_Å": [[7.119, -7.119, 0.0], [7.119, 0.0, 7.119], [0.0, -7.119, 7.119]], "the_16_nearest_atoms_from_the_guest_by_charge_Å": {"+1": [["C", -1.02, 1.01, 1.01], ["C", -1.02, -1.01, -1.02], ["C", 1.01, 1.02, -1.02], ["C", 1.01, -1.02, 1.02], ["C", 1.82, 1.82, -0.01], ["C", 1.82, -0.01, 1.82], ["C", 1.82, -1.82, 0.01], ["C", 1.82, 0.01, -1.82], ["C", -0.01, 1.82, 1.82], ["C", 0.01, -1.82, 1.82], ["C", 0.01, 1.82, -1.82], ["C", -0.01, -1.82, -1.82], ["C", -1.82, 0.01, 1.82], ["C", -1.82, -0.01, -1.82], ["C", -1.82, -1.82, -0.01], ["C", -1.82, 1.82, 0.01]], "0": [["C", -1.02, 1.02, 1.01], ["C", -1.02, -1.02, -1.01], ["C", 1.03, 1.03, -1.01], ["C", 1.03, -1.03, 1.01], ["C", 0.01, -1.82, 1.81], ["C", 0.01, 1.82, -1.82], ["C", 1.82, -0.02, 1.81], ["C", -1.82, 0.01, 1.81], ["C", -0.02, 1.82, 1.81], ["C", 1.82, 0.01, -1.82], ["C", -1.82, -0.02, -1.82], ["C", -0.02, -1.82, -1.82], ["C", -1.82, 1.82, 0.01], ["C", -1.82, -1.82, -0.01], ["C", 1.82, 1.82, -0.01], ["C", 1.82, -1.82, 0.01]]}}}, "notes": {"on all the methods": ["Charges from +1 to −1 were calculated, in a supercell of 128 atoms whose images lie 10.1 Å apart. There, at one mean-value k-point, away from Γ, VASP relaxed 18 defect structures with PBEsol, and then, with r²SCAN, the best at each charge that the defect held. A relaxation stops, often at its first step in the second functional, once it is predicted to gain under 4 meV more in the first or 8 meV in the second (16 after its first step), and that gain is counted. One that runs out of steps may have up to 50 meV left. The size correction (after Kumagai and Oba) uses a static permittivity of 5.8. Of the structures in PBEsol, 8 began from random distortions, at charges of +1 and 0. Where PBEsol left other forms near the best there, the lowest few were relaxed in r²SCAN too. That stage found no clearly lower state that is counted. That gave a lower state, in the first supercell by 0.12 eV at −1 (from 2 to 0 μB).", "Every value leaves out spin–orbit coupling, which in r²SCAN hardly changes the host's gap.", "The host was relaxed with its symmetry kept. On a coarser k-mesh that both codes took, VASP's gap with the supercell's PAW files differs from our DFT code's in HSE06 by −0.018 eV (−0.3%), and in DD-RSH-CAM by −0.009 eV (−0.2%).", "DD-RSH-CAM's share of exact exchange comes from the electronic permittivity in r²SCAN, and wasn't made self-consistent. Fitted to the screening in the random-phase approximation on r²SCAN's bands, its inverse range is 1.68 Å⁻¹.", "The search can still miss a lower structure. In 91 settled defects of a random sample, twelve further random starting structures at each charge that they held lowered the least energy at some Fermi level by over 0.1 eV in 11, in r²SCAN's first supercell. The median of those falls was 0.4 eV (17% of the gap), and the largest 1.9 eV. Counting unstable charges too, 27 of 424 states fell by over 0.1 eV. This record's values include no such further random structures.", "To scale any error here, 0.1 eV is 1.9% of this crystal's gap in HSE06. The tests and other runs of ours that the methods' notes cite mostly used earlier builds of the programs."], "on r²SCAN": ["Aligned by the mean electrostatic potential, HSE06's valence-band top lies 0.60 eV below r²SCAN's, and its conduction-band bottom 0.38 eV above r²SCAN's, whose gap is 4.33 eV with the supercell's settings. Unless it is said below, a deep level stays put while those edges move, so its depth changes by that edge's shift.", "With r²SCAN, VASP also relaxed the states that are stable or nearly so in a larger supercell, of 280 atoms whose images lie 12.8 Å apart, and corrected them likewise. That changed their energies by −0.14 eV at +1 and −0.43 eV at 0. The results include those changes, while the structures are the first cell's. Any other charge takes the change of the nearest one that was repeated. Counting from the valence-band top, the first cell alone gave (+1/0) shallow, about 0.16 eV from the conduction-band bottom by a hydrogen-like model. A still larger cell might move (+1/0) and the formation energy by up to as much again, either way.", "At a charge of 0 the electron has a wide orbital made of the band's own states, so that electron's energy is counted from the conduction-band bottom, and moves with it from r²SCAN to HSE06.", "At a charge of +1, it has 4 C at 1.76 Å, where C had 4 C at 1.54 Å. At a charge of 0, with one unpaired electron, it has 4 C at 1.77 Å, where C had 4 C at 1.54 Å.", "The following capture's numbers are only for information, and aren't settled, since a carrier has a wide orbital, which so small a cell confines. At a charge of 0 the defect can capture a hole from the valence-band top, which frees 5.03 eV. The atoms then move, by 0.2 amu^½ Å in mass-weighted distance, and give 0.02 eV to phonons, so the emission peaks at 5.01 eV. That relaxation includes its change of −0.01 eV from the first supercell to the larger one in r²SCAN, since that cell changed the two charges' energies unequally. They relax too little within the cell for the phonons' energy to be told from noise, but by a classical estimate the band is 0.07 eV wide at half its height at 300 K. As it came, that energy is 114 meV, for a Huang–Rhys factor of 0.2, which is only for information. The two states' parabolas cross 337.2 eV up, which is the classical barrier to capture without light. Any error in HSE06's gap passes into these energies.", "At a charge of −1 the extra electrons spread widely from each of the search's usual starting structures that settled in PBEsol, whose conduction band lies too low. So three distorted starting structures were relaxed again at a k-point where that band lies 0.20 eV higher. The lowest structure that kept those electrons localised gave no such state back at the usual k-point, with its atoms held. A DX centre isn't ruled out.", "With the Fermi level at the valence-band top, the formation energy is 16.89 eV at a charge of −1. By these runs that charge is never stable, and in a larger cell the defect may not keep it.", "The supercell's shape and volume were held, and the strain around this As reaches its images, so the formation energies may be too high or too low.", "The level (+1/0) is probably shallow, since nearly all of its depth is the correction for the cell's size. HSE06 often makes so wide a gap too narrow, by a few tenths of an eV or, in the widest, by over 2 eV, so levels may lie further from one edge or both than is given, and one just inside the true gap may be missed. The edges' error also passes into the formation energies of charged states, and of those with a shallow or localised carrier.", "The chemical potentials rest on energies at 0 K in r²SCAN, by our DFT code, of the elements, the host and any competing phases, each relaxed within its symmetry and searched for lower magnetic states in small cells. Those phases were picked from lists of known and predicted crystals by earlier calculations and learned potentials' estimates, so one may have been missed. Unmeasured cells that seem to be only the host with a little of the guest weren't counted.", "Carbon's chemical potential is diamond's own, counted from graphite.", "Only the nearest neighbours are listed, so longer bonds may be left out."], "on HSE06": ["Our DFT code then relaxed the perfect cell and four of the defect's structures in HSE06, on the same lattice. The perfect cell's atoms hardly moved. The valence-band top is the perfect cell's highest level, moved by HSE06's step from its k-point to the true top, and the gap of 5.3 eV is HSE06's by our DFT code.", "A carrier is widely spread in the hybrid. Such an electron's level is less sure.", "At each structure's end our DFT code searched for a lower electronic state, with the net spin free. The atoms were held in that search, so it can miss a state that is lower only once they have moved. For the states that count it found none more than 0.03 eV lower.", "With r²SCAN, VASP also relaxed the states that are stable or nearly so in a larger supercell, of 280 atoms whose images lie 12.8 Å apart, and corrected them likewise. That changed their energies by −0.14 eV at +1 and −0.43 eV at 0. HSE06 wasn't run in that cell, and its energies at those charges are given the same changes. A still larger cell might move a level by up to as much again, either way. Any other charge takes the change of the nearest one that was repeated.", "As the Fermi level rises through the gap, the defect's charge goes from +1 to 0. (+1/0) lies 4.85 eV above the valence-band top and 0.45 eV below the conduction-band bottom. No negative state was found to be stable in the gap.", "Counting from the valence-band top, the study from r²SCAN's energies, in the same gap, has (+1/0) at 5.03 eV.", "At a charge of +1, it has 4 C at 1.76 Å, where C had 4 C at 1.54 Å. At a charge of 0, with one unpaired electron, it has 4 C at 1.77 Å, where C had 4 C at 1.54 Å.", "The defect's own relaxation in HSE06 gained 0.00 eV at +1, 0.00 eV at 0 and 0.02 eV at −1. At a charge of 0 a carrier has a wide orbital, which in so small a cell gains up to 0.18 eV too much by exchange with itself, so it may be bound that much less.", "The following capture's numbers are only for information, and aren't settled, since a carrier has a wide orbital, which so small a cell confines. At a charge of 0 the defect can capture a hole from the valence-band top, which frees 4.85 eV. The atoms then move, by 0.2 amu^½ Å in mass-weighted distance, and give 0.03 eV to phonons, so the emission peaks at 4.82 eV. They relax too little within the cell for the phonons' energy to be told from noise, but by a classical estimate the band is 0.09 eV wide at half its height at 300 K. As it came, that energy is 117 meV, for a Huang–Rhys factor of 0.3, which is only for information. The two states' parabolas cross 184.5 eV up, which is the classical barrier to capture without light. Any error in HSE06's gap passes into these energies.", "At a charge of −1 the extra electrons spread widely from each of the search's usual starting structures that settled in PBEsol, whose conduction band lies too low. So three distorted starting structures were relaxed again at a k-point where that band lies 0.20 eV higher. The lowest structure that kept those electrons localised gave no such state back at the usual k-point, with its atoms held. A DX centre isn't ruled out.", "HSE06 often makes so wide a gap too narrow, by a few tenths of an eV or, in the widest, by over 2 eV, so levels may lie further from one edge or both than is given, and one just inside the true gap may be missed.", "Only the nearest neighbours are listed, so longer bonds may be left out."], "on DD-RSH-CAM": ["Our DFT code then relaxed the perfect cell and four of the defect's structures in DD-RSH-CAM, on the same lattice. The perfect cell's atoms hardly moved. The valence-band top is the perfect cell's highest level, moved by DD-RSH-CAM's step from its k-point to the true top, and the gap of 5.6 eV is DD-RSH-CAM's by our DFT code. DD-RSH-CAM's share of exact exchange falls from 100% at short range to 17% at long range, which is the inverse of the crystal's electronic permittivity, and is half way between at 0.3 Å.", "At each structure's end our DFT code searched for a lower electronic state, with the net spin free. The atoms were held in that search, so it can miss a state that is lower only once they have moved. For the states that count it found none more than 0.03 eV lower.", "With r²SCAN, VASP also relaxed the states that are stable or nearly so in a larger supercell, of 280 atoms whose images lie 12.8 Å apart, and corrected them likewise. That changed their energies by −0.14 eV at +1 and −0.43 eV at 0. DD-RSH-CAM wasn't run in that cell, and its energies at those charges are given the same changes. A still larger cell might move a level by up to as much again, either way. Any other charge takes the change of the nearest one that was repeated.", "Its levels in DD-RSH-CAM aren't settled, since at a charge of 0 a carrier has a wide orbital, which in so small a cell gains up to 0.3 eV too much by exchange with itself.", "Counting from the valence-band top, the study from r²SCAN's energies, in HSE06's gap of 5.3 eV, has (+1/0) at 5.03 eV. That puts (+1/0) 0.27 eV below HSE06's conduction-band bottom.", "These further numbers aren't settled. By DD-RSH-CAM's own states, at +1, 0 and −1, (+1/0) lies 0.61 eV below the conduction-band bottom. The energy of so spread an electron depends on the cell. At its one k-point, the perfect crystal's lowest empty level lies 0.69 eV above the conduction-band bottom, and the electron gains up to 0.34 eV by exchange with itself."]}, "run_times": ["HSE06 single point, with a search for lower states, in our DFT code, 2 runs (128 atoms): 75 to 159 s each on 8 vCPUs (AMD EPYC).", "HSE06 relaxation, with a search for lower states, in our DFT code, 5 runs (128 atoms): 114 to 684 s each on 8 vCPUs (AMD EPYC, Intel Xeon).", "HSE06 band edges of the host in our DFT code (2 atoms): 4 s on 16 vCPUs (AMD EPYC).", "DD-RSH-CAM single point, with a search for lower states, in our DFT code (128 atoms): 202 s on 8 vCPUs (AMD EPYC).", "DD-RSH-CAM relaxation, with a search for lower states, in our DFT code, 5 runs (128 atoms): 118 to 1,441 s each on 8 vCPUs (AMD EPYC, Intel Xeon).", "DD-RSH-CAM band edges of the host in our DFT code (2 atoms): 6 s on 16 vCPUs (AMD EPYC).", "HSE06 single point of a reference in our DFT code, 2 runs (2 to 4 atoms): 16 to 54 s each on 8 vCPUs (AMD EPYC).", "r²SCAN single point, with a search for lower states, in our DFT code, 3 runs (128 atoms): 28 to 48 s each on 8 vCPUs (AMD EPYC).", "r²SCAN single point of a reference in our DFT code, 2 runs (2 to 4 atoms): 4 to 5 s each on 8 vCPUs (AMD EPYC)."]}